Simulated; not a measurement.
{"formula": "TiPt2Zn", "space_group": "I4/mmm", "property": "orbital make-up of the electronic states", "method": {"name": "r²SCAN, with Löwdin's projections of the states", "program": "our DFT code", "known_error": "In our tests on 61 crystals, our DFT code and VASP agreed within 0.05 eV on a centre and 1 point on a share nine times in ten, but another choice of orbitals often changes a share by 10 to 60% of itself, and typically moves a centre by 0.1 eV, or by 0.3 for an early metal's d and 0.7 for a metal's p."}, "notes": ["Our DFT code projects the states on free atoms' orbitals, made orthogonal by Löwdin's method, and our own script averages over energy, so counts and shares are approximate.", "A shell's centre is the mean energy of the middle 80% of its filled states, over all its element's atoms, and its marks are the means around their 10% and 90% points. Its count includes its share of the bonds, so a formally empty shell has one too.", "In our tests against measurement (in arXiv:1505.05245 and arXiv:2007.11150), r²SCAN put the d states of Zn and Cd 1.6 to 3.2 eV too high.", "Energies are from the Fermi level, and states are counted down to −12 eV, or −17 for Ti 3d and Zn 3d. A shell may have gaps between its marks, so its centre is a mean and needn't be a level. Weight in a distant band can pull a mark far out, and the centre too.", "Densities of states are of both spins, and are converged to about 5%, except beside narrow peaks and in dips. Those at the Fermi level are averaged over about 0.1 eV, so beside a steep edge they take in its tail.", "The rest of the states lies in shells that aren't named, such as most elements' outer s, or in no orbital, as between the atoms. Most metals' empty p shells aren't projected on, so their neighbours' counts and shares take in part of that weight.", "These states are calculated without spin–orbit coupling, which would split Pt 5d."], "values": {"filled_shells": {"Ti 3d": {"electrons_per_atom": 2.9, "centre_eV": -2.94, "lower_mark_eV": -6.4, "upper_mark_eV": -0.6}, "Pt 5d": {"electrons_per_atom": 9.0, "centre_eV": -4.37, "lower_mark_eV": -6.6, "upper_mark_eV": -2.5}, "Zn 3d": {"electrons_per_atom": 10.0, "centre_eV": -7.94, "lower_mark_eV": -8.2, "upper_mark_eV": -6.9}}, "states_at_the_fermi_level_per_eV_per_atom": 0.15, "mean_states_per_eV_per_atom_in_ranges_from_the_fermi_level": {"−1.5 to 0 eV": 0.32, "−0.3 to 0 eV": 0.17, "0 to 0.3 eV": 0.54, "0 to 1.5 eV": 1.03}, "shares_at_the_fermi_level_percent": {"Ti 3d": 54, "Pt 5d": 24, "Zn 3d": 1, "the rest": 22}, "states_at_the_fermi_level_per_eV_per_atom_of_its_element": {"Ti 3d": 0.32, "Pt 5d": 0.07, "Zn 3d": 0.003}}, "structure": {"cell": {"a": 3.961, "c": 7.474}, "sites": [["Ti", "2a", 0, 0, 0], ["Pt", "4d", 0, 0.5, 0.25], ["Zn", "2b", 0, 0, 0.5]], "relaxed_in": "r²SCAN", "starting_structure": "a calculated one from the Alexandria database"}, "ground_state": {"method": "r²SCAN", "program": "our DFT code", "energy_above_hull_meV_per_atom": 0, "magnetic_order": "none"}, "notes_on_the_results": {"notes": ["Within 1.5 eV of the Fermi level the density of states, per eV and atom and averaged over about 0.1 eV, is highest (1.83) at +0.95 eV. It stays above half of that from +0.73 to +1.18 eV. Within 1.5 eV of the Fermi level it is lowest (0.14) at −0.05 eV."]}, "run_times": {"this_property": ["Our DFT code, r²SCAN single point with density of states (4 atoms, 10×10×10 k-mesh, 19×19×19 k-mesh for the density of states): 31 s on 4 vCPUs (AMD EPYC)."]}}